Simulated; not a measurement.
{"formula": "LaMgCo2Ge2", "space_group": "P4mm", "property": "electric field gradients and quadrupole couplings", "method": {"name": "r²SCAN", "program": "dft", "known_error": "In our tests on 74 crystals, none a known magnet or with a U, 83 quadrupole couplings lay typically 10% from the measured ones, but small ones can be far off, and in four salts with nearly degenerate d orbitals Fe's Mössbauer splittings were mostly 1.6 to 3 times too large."}, "notes": ["The gradients are for atoms at rest. Vzz is the tensor's principal value of largest size. A coupling is the size of eQVzz/h, for the isotope's tabulated quadrupole moment Q (Stone, IAEA, INDC(NDS)-0833, 2021). A site's number counts its element's sites in the structure's order.", "The gradients are those of the magnetic state, whose order, uneven filling of the orbitals or slight distortion can give a site a gradient or an asymmetry that the structure's symmetry forbids. Where it makes a site's atoms differ, the largest is given. An NQR line leaves out the hyperfine field of that order, which would split it.", "The remaining notes are on the crystal's structure and ground state.", "r²SCAN puts the magnetic metals Cr, Fe and Co too low in energy beside many of their compounds, so one that has been made can seem unstable, most of all where that element is among its competing phases.", "r²SCAN can give a metal moments that are too large, or that the real one lacks, and can choose the wrong order."], "caution": "Some of these results are doubtful; see the notes after them.", "values": {"sites": {"La": {"Vzz_1e21_V_per_m2": -3.5, "asymmetry": 0.0, "isotope": "139La", "quadrupole_coupling_size_MHz": 17.4, "highest_NQR_line_MHz": 3.74}, "Mg": {"Vzz_1e21_V_per_m2": 0.05, "asymmetry": 0.0, "isotope": "25Mg", "quadrupole_coupling_size_MHz": 0.261, "highest_NQR_line_MHz": 0.078}, "Co": {"Vzz_1e21_V_per_m2": 1.55, "asymmetry": 0.3, "Vzz_axis": "at right angles to c", "isotope": "59Co", "quadrupole_coupling_size_MHz": 15.7, "highest_NQR_line_MHz": 3.34}, "Ge1": {"Vzz_1e21_V_per_m2": 0.2, "asymmetry": 0.0, "isotope": "73Ge", "quadrupole_coupling_size_MHz": 0.959, "highest_NQR_line_MHz": 0.16}, "Ge2": {"Vzz_1e21_V_per_m2": 6.79, "asymmetry": 0.0, "isotope": "73Ge", "quadrupole_coupling_size_MHz": 32.2, "highest_NQR_line_MHz": 5.36}}}, "structure": {"cell": {"a": 4.171, "c": 6.401}, "sites": [["La", "1a", 0, 0, 0], ["Mg", "1b", 0.5, 0.5, 0.3741], ["Co", "2c", 0.5, 0, 0.651], ["Ge", "1a", 0, 0, 0.4817], ["Ge", "1b", 0.5, 0.5, 0.8409]], "relaxed_in": "r²SCAN", "starting_structure": "a calculated one from the Open Quantum Materials Database"}, "ground_state": {"method": "r²SCAN", "program": "dft", "energy_above_hull_meV_per_atom": 100, "magnetic_order": "ferromagnetic"}, "notes_on_the_results": {"notes": ["By Löwdin's projections, Co's d orbitals hold 7.98 electrons, and dxy + dx²−y² − (dxz + dyz)/2 − dz² is +0.15, with z along the axis of Vzz. These counts move charge from anions to cations, so they compare only between sites with like neighbours, and to about 0.03 electron. A positive imbalance makes Vzz more positive, but uneven p orbitals, which aren't counted, often outweigh it.", "At La, Mg, Ge1 and Ge2, a coarser mesh of k-points may change the gradient by up to a quarter, or by 0.04 × 10²¹ V/m² where it is small."]}, "run_times": {"this_property": ["r²SCAN single point with electric field gradients, 2 runs (6 atoms, spin-polarised): 49 s (1,690 k-points) and 91 s (3,528 k-points) on 16 vCPUs (AMD EPYC).", "r²SCAN single point (6 atoms, 800 k-points, spin-polarised): 67 s on 4 vCPUs (AMD EPYC).", "Together these used 42 vCPU-minutes."]}}